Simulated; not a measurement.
{"formula": "CaMgGe", "space_group": "P-62m", "property": "dielectric response", "method": {"name": "r²SCAN perturbation theory, at 0 K", "program": "dft", "known_error": "In our tests against measurements, in r²SCAN, electronic permittivities were typically 5% off (81 crystals)."}, "caution": "Some of these results are doubtful; see the notes after them.", "structure": {"cell": {"a": 7.312, "c": 4.473}, "sites": [["Ca", "3f", 0.4225, 0, 0], ["Mg", "3g", 0.7481, 0, 0.5], ["Ge", "1a", 0, 0, 0], ["Ge", "2d", "1/3", "2/3", 0.5]], "relaxed_in": "r²SCAN", "starting_structure": "a calculated one from the Open Quantum Materials Database"}, "values": {"static_permittivity": null, "electronic_permittivity": null, "ionic_permittivity": null, "refractive_index": null, "principal_refractive_indices": null, "birefringence": null, "reflectance_below_the_gap": null, "electronic_polarisability_Å3_per_formula_unit": null, "static_permittivity_tensor": null, "electronic_permittivity_tensor": null, "born_charges_e": null, "infrared_active_frequencies_cm-1": null, "permittivity_that_each_adds": null, "other_optical_frequencies_cm-1": null, "highest_polar_longitudinal_frequency_cm-1": null}, "ground_state": {"method": "r²SCAN", "program": "dft", "energy_above_hull_meV_per_atom": 13, "magnetic_order": "none"}, "notes_on_the_results": {"notes": ["The k-mesh may be coarse for the vibrations. It wasn't refined further, since a small error in their forces would change the static permittivity by under 4%.", "The numbers that follow are only as calculated, and are too unsure to count as results. In r²SCAN the gap is only 0.09 eV, under our limit of 0.1 eV, below which the response to a field may not be converged.", "Electronic permittivity ε∞, with the ions held: 19.12 in the plane of a and b and 16.40 along c, with a mean of 18.21. Well below the gap and above the vibrations, the mean gives a refractive index of 4.268, and the birefringence is 0.323, with the lower index for a field along c. The least direct gap is only 0.09 eV in r²SCAN, whose gaps are usually too narrow, so the electronic permittivity and the figures that grow with it may be too large. In our tests r²SCAN's ε∞ was 7% above measurement in GaAs, but 29% in Cu₂O, whose band edge has d states.", "Born charges in e, as means over directions: Ca +1.92 (principal values +1.73, +1.80 and +2.24), Mg +1.80 (principal values +1.64, +1.75 and +2.02), Ge1 −3.74 (principal values −4.32, −3.44 and −3.44), Ge2 −3.72.", "Static permittivity, with the ions free and the cell held: 27.4 in the plane of a and b and 28.1 along c, with a mean of 27.6. Of the 9.43 that the ions add to the mean permittivity, 3.86 comes from the vibration at 164 cm⁻¹ (kinetic energy 47% Ge, 37% Ca and 16% Mg), 3.20 from that at 178 cm⁻¹ (61% Ca, 27% Ge and 12% Mg) and 0.84 from that at 165 cm⁻¹ (65% Ca and 28% Ge). The lowest vibration that adds 0.1 or more is at 133 cm⁻¹ (83% Ge and 16% Ca), and adds 0.28. The polar vibrations' mean frequency, weighted by what each adds and taken over inverse squares, is 173 cm⁻¹.", "Optical vibrations at Γ, without the longitudinal shift, in cm⁻¹: 118*, 121, 133* (×2), 150* (×2), 151, 164*, 164 (×2), 165* (×2), 165, 178* (×2), 202 (×2), 229*, 234* (×2), 236* (×2), 251, 284. Those marked * are infrared-active. The lowest optical vibration's kinetic energy is 97% Ge, and the highest one's 92% Mg. With the field that a long polar wave brings, the polar vibrations reach 250 cm⁻¹ at most, so the highest frequency is still the 284 of one that isn't polar.", "The remaining notes are on the crystal's structure and ground state.", "The crystal lies 13 meV per atom above another structure of this formula, one from the Materials Project in space group Pnma.", "In r²SCAN, a gap as narrow as this crystal's is often half the real one, or less."]}, "run_times": {"this_property": ["r²SCAN DFPT Γ-point phonons, permittivity and Born charges with their ground state (9 atoms, 225 k-points, 324-point k-mesh for the density and further k-points of its own for the field's response): 76 s on 16 vCPUs (AMD EPYC)."]}}